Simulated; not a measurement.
{"formula": "BaSrIr", "space_group": "P2_1/m", "property": "plasma frequency and Fermi velocity", "method": {"name": "r²SCAN+rVV10", "program": "The DFT code and BoltzTraP2 26.3.1", "known_error": "In our tests on 28 metals, its plasma frequencies missed the measured ones by 13% in the median and were mostly too high, most of all in the magnets Fe and FeSn, at 1.7 and 2.6 times the measured."}, "notes": ["BoltzTraP2 interpolated the bands from 2478 irreducible k-points. The sums over the Fermi surface are at 300 K, without spin–orbit coupling. The plasma frequency is Drude's, unscreened. All electrons are taken to have one mean free path λ, which isn't calculated. Correlations that make electrons heavier are left out.", "These are the figures of the magnetic order that is given, and can change much with that order."], "caution": "The crystal's structure or ground state is in some doubt; see the notes after the results.", "structure": {"cell": {"a": 5.928, "b": 4.592, "c": 9.019, "beta": 103.5}, "sites": [["Ba", "2e", 0.1953, 0.25, 0.3235], ["Sr", "2e", 0.3517, 0.25, 0.8487], ["Ir", "2e", 0.9312, 0.25, 0.9852]], "relaxed_in": "r²SCAN+rVV10", "starting_structure": "a calculated one from the Alexandria database"}, "values": {"plasma_frequency_eV": 1.75, "rms_fermi_velocity_1e5_m_per_s": 2.71, "resistivity_times_mean_free_path_1e-16_ohm_m2": 48.1, "lowest_plasma_frequency_eV": 1.51, "highest_plasma_frequency_eV": 1.98, "resistivity_times_mean_free_path_along_best_axis_1e-16_ohm_m2": 39.6, "resistivity_times_mean_free_path_along_worst_axis_1e-16_ohm_m2": 63.3}, "ground_state": {"method": "r²SCAN+rVV10", "program": "dft", "energy_above_hull_meV_per_atom": 36, "magnetic_order": "antiferromagnetic"}, "notes_on_the_results": {"notes": ["The plasma frequency is 1.98 eV along b, 1.72 normal to the bc plane and 1.51 along c, with a root mean square of 1.75. On their own k-mesh, these sums have 0.63 states per eV and atom at the Fermi level.", "The resistivity times λ is 39.6 × 10⁻¹⁶ Ω m² along b, 46.9 at 12° from the normal to the bc plane and 63.3 at 12° from c, with a harmonic mean of 48.1.", "The remaining notes are on the crystal's structure and ground state.", "Each spin is spread over several atoms or lies between them. The spin density's absolute value adds up to 0.59 μB per formula unit, and the moments within atomic spheres, without their signs, to 0.04. The state that counts as parallel spins has a net moment of 0.33 μB per formula unit, though part of that state's own spin density is opposed, so that its absolute value adds up to 0.63. DFT often gives a metal weak moments that the real one lacks, so this one's may not be real.", "A further run with spin–orbit coupling ended with markedly other moments than the ground state's, which may or may not be the coupling's doing."]}, "run_times": {"this_property": ["r²SCAN+rVV10 single point with band energies (12 atoms, 210 k-points, bands at 52 k-points, spin-polarised): 6.4 min on 4 vCPUs (Intel Xeon).", "r²SCAN+rVV10 single point with band energies, 12 runs (12 atoms, 210 k-points, spin-polarised): from 72 s (bands at 333 k-points) to 4.2 min (bands at 320 k-points) on 16 vCPUs (Intel Xeon), summing to 24 min.", "BoltzTraP2, band interpolation and Boltzmann transport, 5 runs (12 atoms, 18 bands): from 3 s (52 irreducible k-points) to 31 s (2,478 irreducible k-points) on 4 vCPUs (AMD EPYC), summing to 48 s.", "Together these used 7.0 vCPU-hours."]}}